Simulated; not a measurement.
{"formula": "YAgW2O8", "space_group": "C2/m", "property": "Seebeck coefficient against doping and temperature", "of": {"carriers": "holes"}, "method": {"name": "Boltzmann equation at a constant relaxation time, on r²SCAN's bands with spin–orbit coupling", "program": "The DFT code and BoltzTraP2 26.3.1", "known_error": "In our only tests with gaps over 1 eV in r²SCAN, on three oxides and TiCoSb, whose gaps reach 2.2 eV, it fell short of all 14 measured coefficients, typically by a third."}, "notes": ["BoltzTraP2 interpolated the bands from 167 k-points that symmetry leaves distinct, and misses further points near the edges by about 1 meV.", "Each mass is that of one parabolic band with as many holes and the same conductivity or Seebeck coefficient.", "While one sign of carrier conducts, the coefficient depends on how the relaxation time changes with energy, and not on its length. The second set of values has scattering in proportion to the density of states, which in doped crystals missed measurements by more, nearly always falling short, and sometimes had the wrong sign.", "The highest power factor is sought among the dopings of 10¹⁷ to 10²¹ per cm³ that give the coefficient the carriers' own sign, and leave the Fermi level within 0.5 eV of the gap.", "Doping only moves the Fermi level in the static crystal's bands, which is crude at 10²¹ per cm³. Phonon drag and polarons are left out, and whether the crystal can be so doped or so heated isn't calculated.", "The remaining notes are on the crystal's structure and ground state.", "r²SCAN puts Cu's and Ag's filled d levels too high, so such a compound's gap is typically 0.8 to 1.5 eV too narrow, and can close."], "caution": "Some of these results are doubtful; see the notes after them.", "values": {"net_doping_per_cm3": [1e+18, 1e+19, 1e+20, 1e+21], "seebeck_coefficient_microvolt_per_K": {"300 K": [695, 497, 299, 103], "600 K": [746, 548, 349, 150], "900 K": [776, 578, 379, 179]}, "seebeck_coefficient_with_scattering_by_density_of_states_microvolt_per_K": {"300 K": [662, 463, 268, 79], "600 K": [720, 522, 323, 123], "900 K": [753, 554, 355, 154]}, "seebeck_coefficient_by_axis_microvolt_per_K": {"best conducting": {"300 K": [697, 499, 301, 107], "600 K": [747, 549, 350, 150], "900 K": [774, 576, 377, 176]}, "second": {"300 K": [687, 488, 289, 84], "600 K": [737, 539, 340, 141], "900 K": [776, 577, 379, 181]}, "third": {"300 K": [666, 468, 272, 105], "600 K": [794, 596, 400, 224], "900 K": [850, 652, 454, 261]}}, "conductivity_over_relaxation_time_1e18_per_ohm_m_s": {"300 K": [0.0082, 0.082, 0.8, 6.9], "600 K": [0.0055, 0.055, 0.54, 4.6], "900 K": [0.0036, 0.036, 0.36, 3.1]}, "conductivity_over_relaxation_time_by_axis_1e18_per_ohm_m_s": {"best conducting": {"300 K": [0.02, 0.2, 2.0, 17], "600 K": [0.014, 0.14, 1.4, 12], "900 K": [0.0091, 0.091, 0.9, 7.9]}, "second": {"300 K": [0.004, 0.04, 0.39, 3.1], "600 K": [0.0024, 0.024, 0.24, 2.0], "900 K": [0.0016, 0.016, 0.16, 1.3]}, "third": {"300 K": [0.00034, 0.0034, 0.032, 0.22], "600 K": [0.00024, 0.0024, 0.024, 0.22], "900 K": [0.00022, 0.0022, 0.022, 0.21]}}, "fermi_level_below_the_valence_band_top_eV": {"300 K": [-0.15, -0.09, -0.03, 0.05], "600 K": [-0.36, -0.24, -0.12, 0.01], "900 K": [-0.59, -0.41, -0.23, -0.04]}, "conductivity_mass_in_electron_masses": {"300 K": [3.5, 3.5, 3.5, 4.1], "600 K": [5.1, 5.1, 5.2, 6.1], "900 K": [7.7, 7.7, 7.8, 9.0]}, "seebeck_mass_in_electron_masses": {"300 K": [4.8, 4.8, 4.7, 3.7], "600 K": [3.5, 3.5, 3.5, 3.0], "900 K": [3.0, 3.0, 2.9, 2.7]}, "highest_power_factor_over_relaxation_time_1e10_W_per_m_K2_s": {"300 K": 10, "600 K": 11, "900 K": 10}, "doping_at_that_power_factor_per_cm3": {"300 K": 4e+20, "600 K": 6e+20, "900 K": 8e+20}, "seebeck_coefficient_at_that_power_factor_microvolt_per_K": {"300 K": 184, "600 K": 196, "900 K": 199}, "gap_of_these_bands_eV": 3.23}, "structure": {"cell": {"a": 9.884, "b": 10.733, "c": 7.217, "beta": 127.24}, "sites": [["Ag", "4i", 0.1841, 0, 0.5166], ["Y", "4g", 0, 0.1941, 0], ["W", "4h", 0, 0.3334, 0.5], ["W", "4i", 0.2933, 0, 0.0301], ["O", "4i", 0.0596, 0, 0.8672], ["O", "4i", 0.4782, 0, 0.662], ["O", "8j", 0.0485, 0.2337, 0.3524], ["O", "8j", 0.1713, 0.3705, 0.0891], ["O", "8j", 0.2254, 0.3754, 0.7538]], "relaxed_in": "r²SCAN", "starting_structure": "a calculated one from the Materials Cloud three-dimensional crystals database, as copied in the data set Massive Atomic Diversity"}, "ground_state": {"method": "r²SCAN", "program": "dft", "energy_above_hull_meV_per_atom": 0, "magnetic_order": "none"}, "notes_on_the_results": {"notes": ["The bands have a gap of 3.23 eV, against a gap of 3.33 eV without spin–orbit coupling.", "Within 0.3 eV of their top, the valence bands have maxima at Γ (one valley), at a point near k = (0.62, 0.08, −0.6) (2 valleys, 0.15 eV lower) and at a point near k = (0, 0.57, 0) (2 valleys, 0.29 eV lower). Here k is in the reciprocal axes of the conventional cell. Valleys with a barrier of under 15 meV between them count as one.", "The values without an axis are for grains of all orientations side by side. In so low a symmetry the axes are the conductivity's principal ones, which are found anew at each doping and temperature. It can conduct under 5% as well along the third as it does at best, so the coefficient there is of little use.", "The remaining notes are on the crystal's structure and ground state.", "Learned potentials relaxed some other structures of this formula and put them higher, and DFT didn't calculate them, so one may still be lower."]}, "run_times": {"this_property": ["r²SCAN+SOC single point with band energies, 2 runs (24 atoms, 36 k-points): 36 s (bands at 39 k-points) and 99 s (bands at 164 k-points) on 16 vCPUs (AMD EPYC).", "BoltzTraP2, band interpolation and Boltzmann transport (24 atoms, 23 bands, 167 irreducible k-points): 5 s on 4 vCPUs (AMD EPYC).", "BoltzTraP2, band interpolation and search for valleys (24 atoms, 23 bands, 167 irreducible k-points): 2 s on 4 vCPUs (AMD EPYC).", "Together these used 36 vCPU-minutes."]}}